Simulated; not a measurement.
{"formula": "Hf4AuInN2", "space_group": "P-6m2", "property": "optical response and colour of a metal", "method": {"name": "r²SCAN", "program": "dft", "known_error": "In our tests on 21 metals, its reflectance near 633 nm missed the measured one by 4 percentage points in the median, but by 19 to 28 in copper, TiN and AuAl₂, and in an earlier test by 38 in VN."}, "notes": ["The spectrum is that of independent particles, without local fields or spin–orbit coupling. The free electrons' damping isn't calculated, but taken as 0.1 eV. The transitions between bands are smeared by 0.1 eV, and their lifetimes, which would smooth peaks and dips, are left out.", "A reflectance is a flat surface's at normal incidence, and the colour is that of its mirror reflection in daylight. They and ε are means over polarisations. The film is free-standing and has that mean ε, and the sunlight is AM1.5G. The sphere is far smaller than the wavelength, and a value for a range is a mean over photon energy.", "The lowest plasmon is taken as the first energy at which ε₁ rises through zero with an ε₂ under 2, or under 5 if that zero is sharp. The strongest peak of energy loss can lie far higher. Over 8 eV ε₁ often grazes zero, so the plasmon can be many eV wide, and another zero could have counted. Its energy hasn't been tested against measurement."], "values": {"unscreened_plasma_energy_of_free_electrons_eV": 3.64, "least_unscreened_plasma_energy_over_polarisations_eV": 2.33, "polarisation_of_plasmon_and_onset": "across c", "lowest_plasmon_eV": 13.98, "interband_onset_eV": null, "reflectance_percent": {"450 nm": 47, "550 nm": 52, "633 nm": 59, "650 nm": 60}, "permittivity_at_633_nm": {"ε1": -4.4, "ε2": 23}, "interband_ε2": {"0.5 eV": 31, "0.75 eV": 26, "1 eV": 31, "1.25 eV": 35, "1.5 eV": 31, "2 eV": 21, "3 eV": 13, "5 eV": 6.8}, "plasmonic_quality_−ε1/ε2_at_633_nm": 0.19, "colour_CIELAB": {"L*": 78, "a*": 2, "b*": 7, "C*": 7}, "sunlight_absorbed_by_an_opaque_piece_percent": 44, "daylight_through_a_10_nm_film_percent": 25, "width_of_hyperbolic_range_eV": 0.0, "absorption_of_a_small_sphere_in_water_um2_per_um3": {"400 to 700 nm": 16, "700 to 1350 nm": 3.9}, "mean_interband_ε2_from_800_to_2500_nm": 31}, "structure": {"cell": {"a": 3.254, "c": 14.225}, "sites": [["Hf", "2g", 0, 0, 0.3291], ["Hf", "2h", "1/3", "2/3", 0.1555], ["Au", "1a", 0, 0, 0], ["In", "1d", "1/3", "2/3", 0.5], ["N", "2i", "2/3", "1/3", 0.2415]], "relaxed_in": "r²SCAN", "starting_structure": "a calculated one from the Open Quantum Materials Database"}, "ground_state": {"method": "r²SCAN", "program": "dft", "energy_above_hull_meV_per_atom": 43, "magnetic_order": "none"}, "notes_on_the_results": {"notes": ["The free electrons' plasma energy is 3.64 eV (4.1 across c and 2.3 along c). The plasmon is given for light polarised across c, where the crystal conducts best. That polarisation's ε₁ first rises through zero at 0.68 eV, but with an ε₂ of 29 that is too damped to count as a plasmon. The lowest zero that is sharp, or has little loss, is the plasmon at 13.98 eV.", "Up to 8 eV, the mean ε₂ of the transitions between bands has a local peak of 36 at 1.3 eV. For light polarised across c, the ε₂ of the transitions between bands is already over 1 at 0.3 eV, the lowest energy that is looked at, so no onset is given. A clear window, in which it stays under 1 just above the plasmon, is looked for only where the plasmon lies under 5 eV.", "At 633 nm, depending on the polarisation, it reflects 62% across c and 55% along c, a contrast of 7 points.", "The absorption of a small sphere of it in water has no strong, clear peak between 0.5 and 5 eV, but rises to 52 μm² per μm³ by 5 eV. The sphere's plasmon needs ε₁ near −3.5 and a small ε₂.", "From 2.06 eV to 3.55 eV, ε₁ is negative for one polarisation and positive for another, and that is the widest of several such stretches. But to count as hyperbolic it has to be larger in size than ε₂ in both, and no such range is 0.05 eV wide. Within that stretch it comes nearest at 2.35 eV, where ε is −4.2 + 16i across c and 4.3 + 16i along c."]}, "run_times": {"this_property": ["r²SCAN single point with independent-particle optics (8 atoms, 507 k-points, 134 bands, k·p interpolation between the k-points): 78 s on 4 vCPUs (AMD EPYC)."]}}